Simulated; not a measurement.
{"formula": "V2Fe2Au", "space_group": "P4/mbm", "property": "orbital make-up of the electronic states", "method": {"name": "r²SCAN, with Löwdin's projections of the states", "program": "our DFT code", "known_error": "In our tests on 61 crystals, our DFT code and VASP agreed within 0.05 eV on a centre and 1 point on a share nine times in ten, but another choice of orbitals often changes a share by 10 to 60% of itself, and typically moves a centre by 0.1 eV, or by 0.3 for an early metal's d and 0.7 for a metal's p."}, "notes": ["Our DFT code projects the states on free atoms' orbitals, made orthogonal by Löwdin's method, and our own script averages over energy, so counts and shares are approximate.", "A shell's centre is the mean energy of the middle 80% of its filled states, over all its element's atoms, and its marks are the means around their 10% and 90% points. Its count includes its share of the bonds, so a formally empty shell has one too.", "Energies are from the Fermi level, and states are counted down to −12 eV, or −17 for V 3d. A shell may have gaps between its marks, so its centre is a mean and needn't be a level. Weight in a distant band can pull a mark far out, and the centre too.", "Densities of states are of both spins, and are converged to about 5%, except beside narrow peaks and in dips. Those at the Fermi level are averaged over about 0.1 eV, so beside a steep edge they take in its tail.", "The rest of the states lies in shells that aren't named, such as most elements' outer s, or in no orbital, as between the atoms. Most metals' empty p shells aren't projected on, so their neighbours' counts and shares take in part of that weight.", "These states are calculated without spin–orbit coupling, which would split Au 5d.", "The remaining notes are on the crystal's structure and ground state.", "r²SCAN puts the magnetic metals Cr, Fe and Co too low in energy beside many of their compounds, so one that has been made can seem unstable, most of all where that element is among its competing phases.", "r²SCAN can give a metal moments that are too large, or that the real one lacks, and can choose the wrong order.", "r²SCAN's large moments on V made several metals' volumes over 5% too large in our tests."], "structure": {"cell": {"a": 6.933, "c": 2.843}, "sites": [["V", "4g", 0.1652, 0.6652, 0], ["Fe", "4h", 0.3696, 0.8696, 0.5], ["Au", "2b", 0, 0, 0.5]], "relaxed_in": "r²SCAN", "starting_structure": "a calculated one from the Alexandria database"}, "values": {"filled_shells": {"V 3d": {"electrons_per_atom": 4.0, "centre_eV": -2.03, "lower_mark_eV": -4.5, "upper_mark_eV": -0.5}, "Fe 3d": {"electrons_per_atom": 6.8, "centre_eV": -2.65, "lower_mark_eV": -4.4, "upper_mark_eV": -0.8}, "Au 5d": {"electrons_per_atom": 9.6, "centre_eV": -5.18, "lower_mark_eV": -6.2, "upper_mark_eV": -2.8}}, "states_at_the_fermi_level_per_eV_per_atom": 0.68, "mean_states_per_eV_per_atom_in_ranges_from_the_fermi_level": {"−1.5 to 0 eV": 0.95, "−0.3 to 0 eV": 0.79, "0 to 0.3 eV": 0.68, "0 to 1.5 eV": 1.05}, "shares_at_the_fermi_level_percent": {"Fe 3d": 51, "V 3d": 33, "Au 5d": 2, "the rest": 14}, "states_at_the_fermi_level_per_eV_per_atom_of_its_element": {"V 3d": 0.56, "Fe 3d": 0.86, "Au 5d": 0.074}}, "ground_state": {"method": "r²SCAN", "program": "our DFT code", "energy_above_hull_meV_per_atom": 226, "magnetic_order": "ferrimagnetic"}, "notes_on_the_results": {"notes": ["Within 1.5 eV of the Fermi level the density of states, per eV and atom and averaged over about 0.1 eV, is highest (1.49) at +1.20 eV. Within 1.5 eV of the Fermi level it is lowest (0.68) at the Fermi level."]}, "run_times": {"this_property": ["Our DFT code, r²SCAN single point with density of states (10 atoms, 300 k-points, 2,300-point k-mesh for the density of states, spin-polarised): 52 s on 16 vCPUs (Intel Xeon)."]}}